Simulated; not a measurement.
{"formula": "HfTi2Au6", "space_group": "C2/m", "property": "plasma frequency and Fermi velocity", "method": {"name": "r²SCAN", "program": "The DFT code and BoltzTraP2 26.3.1", "known_error": "In our tests on 28 metals, its plasma frequencies missed the measured ones by 13% in the median and were mostly too high, most of all in the magnets Fe and FeSn, at 1.7 and 2.6 times the measured."}, "notes": ["BoltzTraP2 interpolated the bands from 1422 irreducible k-points. The sums over the Fermi surface are at 300 K, without spin–orbit coupling. The plasma frequency is Drude's, unscreened. All electrons are taken to have one mean free path λ, which isn't calculated. Correlations that make electrons heavier are left out.", "These are the figures of the magnetic order that is given, and can change much with that order.", "The remaining notes are on the crystal's structure and ground state.", "r²SCAN can give a metal moments that are too large, or that the real one lacks, and can choose the wrong order."], "structure": {"cell": {"a": 4.93, "b": 15.04, "c": 4.93, "beta": 119.91}, "sites": [["Hf", "2a", 0, 0, 0], ["Ti", "4h", 0, 0.1669, 0.5], ["Au", "4i", 0.3295, 0, 0.6665], ["Au", "8j", 0.1662, 0.3334, 0.8348]], "relaxed_in": "r²SCAN", "starting_structure": "a calculated one from the Alexandria database"}, "values": {"plasma_frequency_eV": 2.08, "rms_fermi_velocity_1e5_m_per_s": 2.14, "resistivity_times_mean_free_path_1e-16_ohm_m2": 26.7, "lowest_plasma_frequency_eV": 1.93, "highest_plasma_frequency_eV": 2.19, "resistivity_times_mean_free_path_along_best_axis_1e-16_ohm_m2": 25.0, "resistivity_times_mean_free_path_along_worst_axis_1e-16_ohm_m2": 29.2}, "ground_state": {"method": "r²SCAN", "program": "dft", "energy_above_hull_meV_per_atom": 84, "magnetic_order": "antiferromagnetic"}, "notes_on_the_results": {"notes": ["The plasma frequency is 2.19 eV along b, 2.12 at 11° from the normal to the bc plane and 1.93 at 11° from c, with a root mean square of 2.08. On their own k-mesh, these sums have 0.64 states per eV and atom at the Fermi level.", "The resistivity times λ is 25.0 × 10⁻¹⁶ Ω m² along b, 26.2 at 11° from the normal to the bc plane and 29.2 at 11° from c, with a harmonic mean of 26.7."]}, "run_times": {"this_property": ["r²SCAN single point with band energies, 11 runs (18 atoms, 300 k-points, spin-polarised): from 49 s (bands at 78 k-points) to 4.7 min (bands at 222 k-points) on 16 vCPUs, summing to 28 min.", "BoltzTraP2, band interpolation and Boltzmann transport, 4 runs (18 atoms): from 4 s (14 bands, 78 irreducible k-points) to 16 s (16 bands, 1,422 irreducible k-points) on 4 vCPUs (AMD EPYC), summing to 28 s.", "Together these used 7.4 vCPU-hours."]}}